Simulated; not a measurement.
{"formula": "Ni2RuGa3", "space_group": "P4/mmm", "property": "orbital make-up of the electronic states", "method": {"name": "r²SCAN, with Löwdin's projections of the states", "program": "our DFT code", "known_error": "In our tests on 61 crystals, our DFT code and VASP agreed within 0.05 eV on a centre and 1 point on a share nine times in ten, but another choice of orbitals often changes a share by 10 to 60% of itself, and typically moves a centre by 0.1 eV, or by 0.3 for an early metal's d and 0.7 for a metal's p."}, "notes": ["Our DFT code projects the states on free atoms' orbitals, made orthogonal by Löwdin's method, and our own script averages over energy, so counts and shares are approximate.", "A shell's centre is the mean energy of the middle 80% of its filled states, over all its element's atoms, and its marks are the means around their 10% and 90% points. Its count includes its share of the bonds, so a formally empty shell has one too.", "Energies are from the Fermi level, and states are counted down to −12 eV, or −17 for Ga 4s and Ga 4p. A shell may have gaps between its marks, so its centre is a mean and needn't be a level. Weight in a distant band can pull a mark far out, and the centre too.", "Densities of states are of both spins, and are converged to about 5%, except beside narrow peaks and in dips. Those at the Fermi level are averaged over about 0.1 eV, so beside a steep edge they take in its tail.", "The rest of the states lies in shells that aren't named, such as most elements' outer s, or in no orbital, as between the atoms. Most metals' empty p shells aren't projected on, so their neighbours' counts and shares take in part of that weight."], "values": {"filled_shells": {"Ni 3d": {"electrons_per_atom": 8.9, "centre_eV": -2.22, "lower_mark_eV": -3.9, "upper_mark_eV": -1.1}, "Ru 4d": {"electrons_per_atom": 7.6, "centre_eV": -2.42, "lower_mark_eV": -5.5, "upper_mark_eV": -0.7}, "Ga 4s": {"electrons_per_atom": 1.0, "centre_eV": -7.86, "lower_mark_eV": -10.7, "upper_mark_eV": -4.5}, "Ga 4p": {"electrons_per_atom": 2.3, "centre_eV": -4.64, "lower_mark_eV": -9.1, "upper_mark_eV": -1.5}}, "states_at_the_fermi_level_per_eV_per_atom": 0.34, "mean_states_per_eV_per_atom_in_ranges_from_the_fermi_level": {"−1.5 to 0 eV": 0.74, "−0.3 to 0 eV": 0.37, "0 to 0.3 eV": 0.35, "0 to 1.5 eV": 0.31}, "shares_at_the_fermi_level_percent": {"Ni 3d": 39, "Ga 4p": 26, "Ru 4d": 23, "Ga 4s": 4, "the rest": 7}, "states_at_the_fermi_level_per_eV_per_atom_of_its_element": {"Ni 3d": 0.4, "Ru 4d": 0.46, "Ga 4s": 0.028, "Ga 4p": 0.18}}, "structure": {"cell": {"a": 3, "c": 8.344}, "sites": [["Ni", "2g", 0, 0, 0.342], ["Ru", "1a", 0, 0, 0], ["Ga", "1d", 0.5, 0.5, 0.5], ["Ga", "2h", 0.5, 0.5, 0.1722]], "relaxed_in": "r²SCAN", "starting_structure": "a calculated one from the Alexandria database"}, "ground_state": {"method": "r²SCAN", "program": "our DFT code", "energy_above_hull_meV_per_atom": 38, "magnetic_order": "none"}, "notes_on_the_results": {"notes": ["Within 1.5 eV of the Fermi level the density of states, per eV and atom and averaged over about 0.1 eV, is highest (1.56) at the lower end of that range. Within 1.5 eV of the Fermi level it is lowest (0.19) at +1.05 eV."]}, "run_times": {"this_property": ["Our DFT code, r²SCAN single point with density of states (6 atoms, 720 k-points, 3,872-point k-mesh for the density of states): 35 s on 4 vCPUs (AMD EPYC)."]}}